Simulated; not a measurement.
{"formula": "KAl(SO4)2", "space_group": "C2/m", "property": "band gap", "method": {"name": "HSE06, without phonons or spin–orbit coupling, but for the values that name the coupling", "program": "dft"}, "notes": ["Coordinates of k are in the reciprocal axes of the conventional cell."], "caution": "The crystal's structure or ground state is in some doubt; see the notes after the results.", "structure": {"cell": {"a": 7.996, "b": 5.027, "c": 7.814, "beta": 95.15}, "sites": [["K", "2a", 0, 0, 0], ["Al", "2c", 0, 0, 0.5], ["S", "4i", 0.3691, 0, 0.6956], ["O", "4i", 0.2295, 0, 0.5592], ["O", "4i", 0.3163, 0, 0.8678], ["O", "8j", 0.0253, 0.2607, 0.3283]], "relaxed_in": "r²SCAN", "starting_structure": "a calculated one from the Open Quantum Materials Database"}, "values": {"band_gap_eV": 7.85, "gap_type": "indirect", "valence_top_at": "zone-boundary point k = (1, 0, 0)", "conduction_bottom_at": "Γ", "least_direct_gap_eV": 7.93, "least_direct_gap_at": "Γ", "band_gap_with_spin_orbit_eV": 7.85}, "ground_state": {"method": "r²SCAN", "program": "dft", "energy_above_hull_meV_per_atom": 0, "band_gap_eV": 6.67, "magnetic_order": "none"}, "notes_on_the_results": {"notes": ["Spin–orbit coupling doesn't change the gap in r²SCAN on this structure, and so is taken not to change HSE06's.", "The remaining notes are on the crystal's structure and ground state.", "Learned potentials relaxed some other structures of this formula and put them higher, and DFT didn't calculate them, so one may still be lower."], "on_the_method": {"known_error": "In our tests on 19 crystals other than halides to which it gave over 6 eV, HSE06 missed the measured gap, mostly an edge of absorption, by 0.65 eV on average, and was usually too narrow."}}, "run_times": {"this_property": ["HSE06 single point with band energies (12 atoms, 36 k-points, bands at 3 k-points): 6 s on 16 vCPUs (AMD EPYC).", "r²SCAN+SOC single point with band energies (12 atoms, 64 k-points, with a search for the band edges over many further k-points): 10 s on 16 vCPUs (AMD EPYC).", "Together these used 4.3 vCPU-minutes.", "Of these, the runs added for a study of the band edges with spin–orbit coupling (methods run: r²SCAN+SOC) used 2.7 vCPU-minutes.", "A calculation may also rest on runs that weren't added for it."]}}